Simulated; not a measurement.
{"formula": "Li3AlMo2O6(AsO4)2", "space_group": "P-1", "property": "spin–orbit splittings at the band edges", "method": {"name": "r²SCAN with spin–orbit coupling", "program": "dft", "known_error": "In our tests on 11 semiconductors with no atom heavier than tellurium, r²SCAN's split-off energies were typically 5% under the measured ones (in Carrier and Wei, arXiv:cond-mat/0403409), while its gaps are usually too narrow, and its spin splittings have had only one test against measurement (Sakano et al., arXiv:1205.3005)."}, "notes": ["The bands, and so the gap, were made self-consistent with spin–orbit coupling, with no atom moved.", "The crystal has an inversion, which with time reversal keeps every level twofold, so no band's spins are split.", "Coordinates of k are in the reciprocal axes of the conventional cell.", "The remaining notes are on the crystal's structure and ground state.", "In a wide-gap oxide of Ti, V, Nb, Ta, Mo or W, the gap in r²SCAN is typically 0 to 15% below the measured edge of absorption, by our tests."], "values": {"r²SCAN_gap_without_the_coupling_eV": 3.36, "r²SCAN_gap_with_the_coupling_eV": 3.35, "valence_top_at": "zone-boundary point k = (0.5, 0, 0)", "conduction_bottom_at": "zone-boundary point k = (0.5, 0, 0)", "valence_spin_splitting_meV": 0, "valence_spin_splitting_coefficient_α_eV_Å": 0, "conduction_spin_splitting_meV": 0, "conduction_spin_splitting_coefficient_α_eV_Å": 0}, "structure": {"cell": {"a": 5.182, "b": 5.42, "c": 9.443, "alpha": 96.63, "beta": 101.77, "gamma": 106.2}, "sites": [["Li", "1a", 0, 0, 0], ["Li", "2i", 0.1856, 0.8851, 0.319], ["Al", "1h", 0.5, 0.5, 0.5], ["Mo", "2i", 0.4973, 0.3372, 0.8536], ["As", "2i", 0.1531, 0.7269, 0.677], ["O", "2i", 0.128, 0.3043, 0.4579], ["O", "2i", 0.133, 0.4779, 0.7684], ["O", "2i", 0.1596, 0.0033, 0.7911], ["O", "2i", 0.2788, 0.8337, 0.0927], ["O", "2i", 0.3241, 0.337, 0.038], ["O", "2i", 0.4349, 0.7922, 0.6068], ["O", "2i", 0.4449, 0.638, 0.3245]], "relaxed_in": "r²SCAN", "starting_structure": "a measured one from the Crystallography Open Database"}, "ground_state": {"method": "r²SCAN", "program": "dft", "energy_above_hull_meV_per_atom": 2, "magnetic_order": "none"}, "notes_on_the_results": {"notes": ["Without the coupling, neither edge is a threefold level that lies clear of the other bands, so no split-off energy is given."]}, "run_times": {"this_property": ["r²SCAN+SOC single point with band energies (22 atoms, 40 k-points, with a search for the band edges over many further k-points): 19 s on 16 vCPUs (AMD EPYC)."]}}